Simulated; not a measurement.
{"film": "amorphous In–Ga oxide (In:Ga = 1:5)", "defect": "one F in place of an O", "series": "F atoms in place of O in amorphous In–Ga oxide (In:Ga = 1:5), from site to site", "method": "Plane-wave PAW DFT in our DFT code, at the one k-point (¼, ¼, ¼) and at the film's own fixed lattice. r²SCAN found the structures, with the middle of a smooth cutoff at 330 eV in the searches and then at 540 eV. HSE06, DD-PBE0 and HISS are single points at those structures, at 510 eV. DD-PBE0 has 1/ε∞ = 0.298 of exact exchange, by the film's calculated ε∞, and HISS is a double range-separated hybrid. An even number of electrons was relaxed without spin, and then tested for a lower magnetic state in r²SCAN, but not in the hybrids. \"HSE06, relaxed\" is no single point, but has each structure converged again in HSE06. At each charge DFT relaxed starting structures about the site. Where a first round of those gave a form of the wanted sort, with an even number of electrons, a learned potential proposed more. The lowest form of that sort was taken, which needn't be the lowest in the cell. Where hops were searched, it then settled, step by step, into any lower minimum that it reaches with its charge kept, either over less than 0.2 eV or, if that minimum is no hop away, by a way no higher than its lowest hop. The film wasn't annealed about it. At +1 it's the ion F⁻ at the chosen O's site, or within 2.5 Å of it. At −1, r²SCAN searched for a form that traps two further electrons on metals, of which one lies within 4.2 Å of that site or of the ion. Where there is none, or the level (+1/−1) lies over the conduction edge, it's a shallow donor as far as this search shows, and any such trap is at most metastable. Its starts had the ion at or beside its site, so that form and level are for an ion that has had no time to diffuse away. Parting into a neutral vacancy and a distant ion is often lower, and is estimated apart, where both were calculated. That adds the vacancy's formation energy to that of the added ion that is its cell's lowest in r²SCAN, with no interaction or barrier. Charge 0 wasn't searched, since all three traps of one electron that we tested gave it to the band in a larger cell. A formation energy has the Fermi level at the same method's conduction edge, counts F from ½F₂ and O from ½O₂ at rest, and has Kumagai and Oba's correction for a charge's images. A level (q/q′) is the Fermi level at which those charges' lowest forms tie. Unless they say otherwise, levels are counted from the same method's conduction edge in the perfect cell, with its atoms at rest, so a positive one is in the band. The valence edge is that cell's highest filled level, and a level under it means that the holes would rather be in the band. Two charges' forms may lie at different places, and what is calculated from both then includes the energy of that move. The edges are from a 2×2×2 mesh through Γ. Electrons that spread over more than a quarter of the atoms are the band's, and give no value. Atoms' charges and spins, lengths and harmonic wavenumbers are r²SCAN's, the last with all but the defect's own atoms held. A free energy adds the ideal gases, those atoms' modes and an O₂'s spin states, less the chosen O's three modes for each O of the film that those atoms include or replace, and no other change in the film's vibrations or edges. To see whether the glass itself had relaxed, each of r²SCAN's forms was undone and relaxed, which can miss a gain. A form one hop away wasn't, and may include one. It's the end of a hop that was recorded, and others may end lower. In, Ga and Zn count as bonded to O, F or N within 2.65, 2.35 and 2.5 Å, and to Cl within 0.35 more. Two anions are bonded within 2.1 Å, or 2.3 with Cl. A metal's count of O leaves out an added O₂. Its bond to O is broken or made if it passes that length by 0.15 Å on both sides. Coordinates are in Å from the middle of the defect's anions, or from the O that has most of a lone hole, as are a form's distances to the chosen site and to other forms. The film's change leaves out any atom that is added or taken out, with its bonds.", "film's_making": "The film is modelled by 8 cubic, periodic and stoichiometric cells of 180 atoms, with no surface and no hydrogen of their own. A learned potential cooled each from a melt, at 10 K/ps from 1,900 to 700 K, at no pressure. r²SCAN relaxed the cells to zero pressure, though a cube keeps a shear stress of about 1 GPa, and aged them: it put a vacancy (neutral, and +2) or a proton at each O, or a hydride beside each metal atom, relaxed, undid that and relaxed again, and kept any form that was over 0.04 eV lower with no O–O or metal–metal bond. A wider search can still find lower ones. A sputtered or ALD film isn't made so, and its structure may differ.", "known_errors": "At 30 sites of ten such defects in three compositions, r²SCAN's search was repeated with up to twice the starts and other random shakes. Of their 55 forms, 51 kept their energy within 0.05 eV. The other four differed by 0.3 to 0.5 eV (20 to 35% of r²SCAN's mean gap), two each way, so a search can miss a lower form. The two that fell were among the five traps beside F or Cl, so the level (+1/−1) may well be too high, there by 0.15 eV. In cells four times as large, relaxed again in r²SCAN at the lower cutoff and with no new search, 55 formation energies moved by 0.13 eV, and 39 levels by 0.12 (root mean squares; both about 9% of that gap). Those of charged added O, of two holes and of two trapped electrons moved by up to 0.5. At the same structures, 16 r²SCAN levels differed in VASP by 0.04 eV, and 47 formation energies by 0.08 (root mean squares; 3 and 6% of that gap). From each method's conduction edge, 27 two-electron levels of added O, and of N, F or Cl in an O's place, lay on average 0.60 eV higher in r²SCAN than in the RPA with G₀W₀'s edge, and 0.42 higher in HSE06 (20 and 14% of G₀W₀'s gap). DD-PBE0's and HISS's differed from the RPA's by 2 and 4% of it (root mean squares).", "lab_check": "No energy or level of this defect in an amorphous film was compared with a measurement, so those and their trends with composition are unchecked. In crystals, the enthalpies of making ZnF₂ and GaF₃ from their metals' oxides and F₂, with O₂ given off, were compared with measured ones, at 298 K and with r²SCAN's harmonic modes. HSE06's were 2.5% off (0.05 eV for each F; a root mean square), within our bar of 0.2 eV, r²SCAN's and DD-PBE0's 3%, and HISS's 6%. In crystalline In₂O₃ and ZnO, r²SCAN's search found no form that traps further electrons. That agrees with measured films of In₂O₃ and (Mg,Zn)O, in which F is a shallow donor, though most of their F gives no carrier. HSE06's gap of amorphous InGaZnO₄ is 21% under measured ones, and DD-PBE0's and HISS's are 8 to 9% over.", "cell": {"atoms": "In12 Ga60 O108", "side_Å": 12.98, "film's_density_g/cm³": 5.5}, "site": "cell 8, site 99 (InGa2), an O that was chosen at random, apart from its cell's others", "that_O_in_the_perfect_film": {"its_metals_(and_how_many_O_each_has)": "Ga at 1.87 Å (4 O), Ga at 1.89 Å (5 O), In at 2.13 Å (5 O)", "Bader_charge_e": -1.31, "electron's_potential_energy_over_the_mean_at_O_eV": 0.09, "atoms_within_3.5_Å_of_it_xyz": "O 0.00 0.00 0.00; Ga -0.55 -0.44 1.73; Ga 0.70 -0.53 -1.67; In -1.09 1.75 -0.53; O 0.08 1.31 -2.31; O -2.26 -1.54 0.46; O -1.31 1.23 2.12; O 1.43 -2.22 -1.11; O 1.05 -0.38 2.69; O -0.74 -1.38 -2.52; Ga -1.89 -2.13 -1.26; O -0.09 3.20 0.79; O -2.96 0.85 -1.19; Ga 2.38 -2.26 0.43; O 2.51 0.09 -2.15; O 3.38 -0.72 0.47"}, "cell's_gap_eV": {"r²SCAN": 1.92, "HSE06": 3.04, "DD-PBE0": 4.22, "HISS": 4.04, "HSE06, relaxed": 3.08}, "calculated_static_permittivity_in_the_correction": 11.8, "charges": [{"charge": "+1", "starting_structures": "26", "it_is": "a fluoride ion", "its_anions": [{"atom": "F", "its_metals_(and_how_many_O_each_has)": "Ga at 2.00 Å (4 O), Ga at 2.08 Å (4 O), In at 2.35 Å (5 O)", "Bader_charge_e": -0.8}], "from_the_chosen_site_Å": 0.3, "film's_change": {"furthest_move": "O by 0.43 Å"}, "atoms_within_3.5_Å_xyz": "F 0.00 0.00 0.00; Ga 0.49 -0.56 -1.86; Ga -1.04 -0.55 1.72; In -1.46 1.77 -0.48; O -0.21 1.28 -2.19; O -2.29 -1.24 0.35; O 1.11 -2.21 -1.14; O 0.56 -0.45 2.64; O -1.67 1.20 1.85; O -1.01 -1.36 -2.57; Ga 2.06 -2.26 0.41; O 3.04 -0.71 0.45; O 2.23 0.09 -2.25; Ga -2.11 -2.10 -1.29; O -0.37 3.21 0.75; Ga 3.24 0.95 -0.47; O 2.25 2.45 -1.03; O 0.88 -2.88 1.75; Ga 1.47 1.85 -2.58", "its_own_atoms'_wavenumbers_cm⁻¹": [382, 259, 234], "formation_energy_eV": {"r²SCAN": -0.54, "HSE06": -0.26, "DD-PBE0": 0.23, "HISS": 0.13, "HSE06, relaxed": -0.22}, "of_which_the_images'_correction_in_r²SCAN_eV": 0.12, "to_add_for_a_free_energy_eV": {"against": "1 bar of F₂ and 0.2 bar of O₂", "100 °C": -0.06}}, {"charge": "−1", "starting_structures": "48, of which 25 shared their charge with a band, or had no bond to hold it", "it_is": "a fluoride ion, with two electrons trapped near it", "its_anions": [{"atom": "F", "its_metals_(and_how_many_O_each_has)": "Ga at 2.04 Å (4 O), Ga at 2.08 Å (4 O), In at 2.29 Å (5 O)", "Bader_charge_e": -0.81}], "trapped_electrons": {"of_the_highest_filled_level": "Ga with 3 O has 29% (and gains 0.79 e), In with 4 O has 15% (and gains 0.36 e)", "closest_of_those_metals": "Ga–In at 2.62 Å, against 3.39 in the perfect film"}, "from_the_chosen_site_Å": 0.26, "film's_change": {"furthest_move": "O by 1.78 Å", "move_over_0.5_Å": "3 O, 1 Ga and 1 In", "bonds_broken": "1 In–O and 2 Ga–O", "bonds_made": "1 In–O and 3 Ga–O"}, "atoms_within_3.5_Å_xyz": "F 0.00 0.00 0.00; Ga -1.02 -0.50 1.69; Ga 0.65 -0.51 -1.91; In -1.33 1.79 -0.51; O 0.07 1.37 -2.10; O -2.29 -1.18 0.33; O 1.19 -2.15 -1.14; O 0.58 -0.38 2.65; O -1.69 1.27 1.76; Ga 2.04 -2.12 0.50; O -0.91 -1.26 -2.60; Ga -2.03 -2.00 -1.32; O -0.25 3.28 0.71; O 2.37 0.09 -2.42; O 0.76 -2.85 1.77", "its_own_atoms'_wavenumbers_cm⁻¹": [373, 276, 227], "trapped_electrons'_Kohn–Sham_level_from_the_conduction_edge_eV": {"r²SCAN": -0.84, "HSE06": -1.5, "DD-PBE0": -2.54, "HISS": -2.09, "HSE06, relaxed": -1.55}, "formation_energy_eV": {"r²SCAN": 0.84, "HSE06": 0.68, "DD-PBE0": 0.19, "HISS": 0.44, "HSE06, relaxed": 0.66}, "of_which_the_images'_correction_in_r²SCAN_eV": 0.05, "to_add_for_a_free_energy_eV": {"against": "1 bar of F₂ and 0.2 bar of O₂", "100 °C": -0.06}}], "between_the_charges'_forms_in_r²SCAN_Å": {"+1 and −1": 0.1}, "levels_from_the_conduction_edge_eV": {"(+1/−1)": {"r²SCAN": 0.69, "HSE06": 0.47, "DD-PBE0": -0.02, "HISS": 0.15, "HSE06, relaxed": 0.44}}, "stablest_of_these_charges_at_the_conduction_edge,_before_any_hop": {"r²SCAN": "+1", "HSE06": "+1", "DD-PBE0": "−1", "HISS": "+1", "HSE06, relaxed": "+1"}, "those_methods_agree_on_it": false, "formation_energy_of_this_site's_bare_vacancy,_before_any_settling_elsewhere,_by_charge_eV": {"0": {"r²SCAN": 4.23, "HSE06": 4.09, "DD-PBE0": 4.2, "HISS": 4.55, "HSE06, relaxed": 4.1}}, "energy_of_filling_it_from_½F₂,_with_electrons_at_the_conduction_edge_eV": {"from charge 0 to +1": {"r²SCAN": -4.76, "HSE06": -4.35, "DD-PBE0": -3.98, "HISS": -4.42, "HSE06, relaxed": -4.31}}, "if_it_parts_into_that_vacancy_and_a_distant_ion": {"added_ions_compared_in_this_cell": 2, "formation_energy_of_the_lowest_at_−1_eV": {"r²SCAN": -3.55, "HSE06": -3.53, "DD-PBE0": -4.08, "HISS": -4.11, "HSE06, relaxed": -3.56}, "its_sum_with_the_neutral_vacancy's_eV": {"r²SCAN": 0.67, "HSE06": 0.56, "DD-PBE0": 0.12, "HISS": 0.43, "HSE06, relaxed": 0.54}, "that_sum_over_the_searched_form_at_−1_eV": {"r²SCAN": -0.17, "HSE06": -0.12, "DD-PBE0": -0.06, "HISS": 0.0, "HSE06, relaxed": -0.12}, "level_(+1/−1)_with_that_sum,_from_the_conduction_edge_eV": {"r²SCAN": 0.61, "HSE06": 0.41, "DD-PBE0": -0.05, "HISS": 0.15, "HSE06, relaxed": 0.38}}, "notes": ["In r²SCAN, HSE06, HISS and relaxed HSE06 it's a shallow donor here, unless the ion can leave its site behind, and this form at −1 is at most metastable."], "note_on_the_runs": "A run of rough relaxations has up to four, with the time of all and the steps of the longest.", "run_times": ["rough r²SCAN relaxations of a search, in our DFT code, 30 runs (180 atoms): 122 to 4,271 s each on 4 vCPUs (AMD EPYC, AMD EPYC 9755, Intel Xeon).", "relaxations with a learned potential, and not DFT (180 atoms): 7 s on one shared H100.", "r²SCAN relaxation and single point, in our DFT code, 3 runs (180 atoms): 178 to 702 s each on 8 vCPUs (AMD EPYC, Intel Xeon).", "single points in HSE06, DD-PBE0, HISS, with the search for lower states, in our DFT code, 3 runs (180 atoms): 39 to 41 s each on one H100.", "HSE06 relaxation and single point, in our DFT code, 3 runs (180 atoms): 23 to 28 s each on one H100.", "r²SCAN force constants by finite differences, in our DFT code, 3 runs (180 atoms): 227 to 393 s each on 8 vCPUs (AMD EPYC, Intel Xeon).", "the molecule F₂ in each method, with its modes, in our DFT code (2 atoms): 280 s on 8 vCPUs (Intel Xeon).", "the molecule O₂ in each method, in our DFT code (2 atoms): 52 s on one H200.", "rough r²SCAN relaxations of a search, in our DFT code (180 atoms): 34 s on 8 vCPUs (AMD EPYC).", "single points in r²SCAN, HSE06, DD-PBE0, HISS, with the search for lower states, in our DFT code (180 atoms): 133 s on one H100.", "single points in HSE06, with the search for lower states, in our DFT code (180 atoms): 40 s on one H100."]}